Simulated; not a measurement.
{"formula": "C26H19N3O6", "space_group": "C2", "property": "Bader charges", "method": {"name": "r²SCAN+rVV10, with Bader's analysis of the density", "program": "our DFT code", "known_error": "In our tests on over 100 crystals, our DFT code's and VASP's mean charges of an element differed by 0.01 e in the median, and by about 0.3 e at most, in perchlorates, where our DFT code's match a calculation with all the electrons."}, "notes": ["Sites are numbered by element in the order of the structure's list, and are given only where an element's atoms differ by 0.05 e or more.", "A Bader charge is not an oxidation state: in a salt it's usually smaller, and in an alloy it also counts how the atoms share the space.", "Our own script averages the atoms' charges, and gives any maximum of the density on a bond between two like atoms of a non-metal or metalloid to those atoms.", "The remaining notes are on the crystal's structure and ground state.", "In a crystal of molecules, the gap in r²SCAN+rVV10 was typically 35 to 45% narrower than by G₀W₀ in our tests."], "structure": {"cell": {"a": 23.417, "b": 12.637, "c": 3.639, "beta": 96.24}, "sites": [["C", "2a", 0, 0, 0], ["C", "2a", 0, 0.2188, 0], ["C", "4c", 0.0274, 0.5263, 0.941], ["C", "4c", 0.0273, 0.7141, 0.9411], ["C", "4c", 0.0451, 0.8251, 0.8937], ["C", "4c", 0.0472, 0.0539, 0.173], ["C", "4c", 0.0471, 0.164, 0.1717], ["C", "4c", 0.0556, 0.621, 0.8808], ["C", "4c", 0.0975, 0.2208, 0.3645], ["C", "4c", 0.1981, 0.5155, 0.5934], ["C", "4c", 0.2083, 0.9958, 0.0826], ["C", "4c", 0.222, 0.8912, 0.0151], ["C", "4c", 0.2239, 0.3541, 0.8534], ["C", "4c", 0.251, 0.5592, 0.7168], ["H", "2a", 0, 0.3042, 0], ["H", "4c", 0.0484, 0.4518, 0.8968], ["H", "4c", 0.0832, 0.0114, 0.3148], ["H", "4c", 0.0981, 0.6218, 0.7884], ["H", "4c", 0.1295, 0.3603, 0.4871], ["H", "4c", 0.1655, 0.561, 0.4268], ["H", "4c", 0.1668, 0.0281, 0.9794], ["H", "4c", 0.1911, 0.8398, 0.8615], ["H", "4c", 0.2104, 0.2732, 0.8954], ["H", "4c", 0.239, 0.14, 0.3513], ["O", "4c", 0.0881, 0.8584, 0.7771], ["O", "4c", 0.0923, 0.3247, 0.354], ["O", "4c", 0.139, 0.1741, 0.5195], ["N", "2a", 0, 0.8879, 0], ["N", "4c", 0.1846, 0.4152, 0.6615]], "relaxed_in": "r²SCAN+rVV10", "starting_structure": "a measured one from the Crystallography Open Database"}, "values": {"mean_charges_e": {"C": 0.33, "H": 0.15, "O": -1.23, "N": -1.33}, "charges_of_unlike_sites_e": {"C1": 0.36, "C2": -0.01, "C3": -0.02, "C4": -0.05, "C5": 1.46, "C6": 0.0, "C7": 0.0, "C8": -0.01, "C9": 1.69, "C10": 0.53, "C11": -0.02, "C12": -0.02, "C13": 0.52, "C14": -0.02, "H1": 0.1, "H2": 0.1, "H3": 0.12, "H4": 0.07, "H5": 0.63, "H6": 0.05, "H7": 0.12, "H8": 0.09, "H9": 0.1, "H10": 0.08}, "mean_basin_volumes_Å3": {"C": 9.6, "H": 5.9, "O": 17.9, "N": 13.5}}, "ground_state": {"method": "r²SCAN+rVV10", "program": "our DFT code", "energy_above_hull_meV_per_atom": 211, "magnetic_order": "none"}, "notes_on_the_results": {"notes": ["The basins leave out 4% of the cell, where the density is under 0.001 electrons per bohr³.", "The remaining notes are on the crystal's structure and ground state.", "Its volume ends 7% smaller than in the measured structure from which it began. The calculation leaves out thermal and zero-point expansion."]}, "run_times": {"this_property": ["Our DFT code, r²SCAN+rVV10 single point with Bader charges (54 atoms, 80 k-points): 43 s on 16 vCPUs (AMD EPYC)."]}}